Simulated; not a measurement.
{"title": "Si in place of Ga, by its depth in GaAs(111)B-2×2", "sort": "surface segregation", "process": "epitaxy on GaAs from the vapour, or its doping, pretreatment or contamination", "equation": "Si (deep) + Ga (shallow) → Si (shallow) + Ga (deep)", "surface": "GaAs(111)B-2×2: one As trimer and one rest atom in each 2×2 unit. It is clean.", "series": [{"series": "surface segregation, as the face changes (dopant: Si; its sublattice: cation sites; crystal: GaAs; cover: none)", "what_changes": "the face", "here": "(111)B-2×2"}, {"series": "surface segregation, as the dopant changes (its sublattice: cation sites; crystal: GaAs; face: (111)B-2×2; cover: none)", "what_changes": "the dopant", "here": "Si"}, {"series": "surface segregation, as its sublattice changes (dopant: Si; crystal: GaAs; face: (111)B-2×2; cover: none)", "what_changes": "its sublattice", "here": "cation sites"}, {"series": "surface segregation, as the crystal changes (dopant: Si; its sublattice: cation sites; face: (111)B-2×2; cover: none)", "what_changes": "the crystal", "here": "GaAs"}], "method": {"slab": "The slab has 10 atomic layers, and was built at the bulk's r²SCAN+rVV10 lattice constants. Its lowest two layers are held, as is the underside's ending of H on three dangling bonds in four and AsH₃ on the fourth. The top's reconstruction and cover were chosen, and weren't tested against others. The dopant was relaxed from the lattice's sites, and from those with four neighbours in the lattice also with one bond stretched. No other form, such as an interstitial, was searched for. For this record DFT relaxed all but the 45 held atoms of the slab's 150 (Ga₅₉SiAs₇₂H₁₈), in a periodic cell of 13.83 by 13.83 Å at 60° (1.66 nm²) that is 32.5 Å high.", "dft": "Plane-wave PAW DFT in our DFT code, with a cutoff of 510 eV (around which the plane waves fade out), a 2×2 mesh of k-points shifted from Γ by 0.5 and 0.5 of a step, Gaussian smearing of 0.02 eV and a dipole correction. Structures were converged on r²SCAN+rVV10's own forces, to 0.03 eV/Å unless a doubt says otherwise, by our optimiser, in which a learned potential only chooses the next point. Each energy is then a single point with a search for lower electronic states, magnetic ones included. The values in HSE06-D3(BJ), rev-vdW-DF2 and RPBE are such single points on r²SCAN+rVV10's structures, and not those methods' own minima or saddles. RPBE has no dispersion term, so can put a state that dispersion binds, as it does a large adsorbed molecule, far too high.", "search": "Each slab was relaxed by DFT from the built lattice, with no search for rebuilt forms, so a lower form may exist.", "warnings": "The optimiser's points go through the program's interface for dynamics, which can warn of a trajectory's energy whenever the search jumps to an unrelated structure. A real change of electronic state at a given structure shows against its single point, and is then listed as a doubt."}, "known_errors": ["This sort of step missed our check against measurements. Against 6 measured segregation enthalpies on Si(001) and Ge(001), r²SCAN+rVV10 was off by 0.29 eV on average (53% of their mean size), and too low in 4. On the same structures the error was 0.30 eV (53%) in HSE06-D3(BJ), 0.26 eV (47%) in rev-vdW-DF2, 0.28 eV (51%) in RPBE. Of 9 differences over 0.3 eV between those cases, r²SCAN+rVV10 had the right sign in 8, and was off by 0.39 eV (72%) on average. The references are all one laboratory's, from growth that may not have reached equilibrium, and no compound was checked.", "On our structures, mostly of non-metals, VASP's single points repeated 133 of r²SCAN+rVV10's barriers to 0.008 eV on average (1% of their mean size), and 159 reaction energies to 0.012 eV (1%). A finer k-mesh moved such values by under 0.01 eV on average (under 1%), and by 0.17 eV at most.", "Segregation energies can depend more on the k-mesh than that average, where the dopant gives a carrier. A dopant can also give its carrier to the surface's own states, and its energy then needn't have levelled off by the deep reference's layer.", "Energies are electronic ones, extrapolated to no smearing, with no zero-point, thermal or entropy terms and no spin–orbit coupling. They hold for this slab and coverage, and the slab's size wasn't varied for this case."], "doubts": ["Some of these results are doubtful; see the notes after them."], "values": [{"quantity": "segregation energy to the second atomic layer", "definition": "The neutral slab's energy with the Si atom there, less that with it in the sixth atomic layer, so it's negative where the shallower site is favoured. There is one Si atom to 166 Å² of the face, so neither state is the dilute bulk's. Where a layer has several such sites, the lowest counts.", "eV": {"r²SCAN+rVV10": -0.41, "HSE06-D3(BJ)": -0.5, "rev-vdW-DF2": -0.17, "RPBE": -0.24}, "agreement": "The slab's 3 methods with dispersion agree on the sign, and span 0.33 eV, or 80% of r²SCAN+rVV10's value. RPBE, without dispersion, has the same sign as r²SCAN+rVV10."}, {"quantity": "segregation energy to the fourth atomic layer", "definition": "As for the value before, at this site.", "eV": {"r²SCAN+rVV10": -0.01, "HSE06-D3(BJ)": 0.0, "rev-vdW-DF2": 0.03, "RPBE": 0.01}, "agreement": "The slab's 3 methods with dispersion lie on both sides of zero, and span 0.04 eV."}], "notes": ["In HSE06-D3(BJ) the total moment of the state “Si in the fourth atomic layer” and the state “Si in the sixth atomic layer” doesn't fit the number of electrons, since levels are partly filled over the k-points. A state with a gap may lie lower in that method.", "rev-vdW-DF2's values are less sure, since the program warned of the state “Si in the second atomic layer” (unconfirmed state).", "RPBE's values are less sure, since the program warned of the state “Si in the second atomic layer” (unconfirmed state)."], "states": {"about": "All of these are r²SCAN+rVV10's, unless a key names another method. An atom's number is its place in the cell, and a bonded neighbour is any atom within about 1.3 times the sum of the covalent radii, which at a saddle can be a mere contact. Bader's charges are left out where their basins were doubtful, and on a slab with covalent bonds between like atoms, where their signs can mislead. Löwdin's are on another scale, and are too positive by the electrons that their orbitals miss, as their mean shows. Atoms' moments are Hirshfeld's. A slab's gap and edges are those of the whole thin slab at its k-points, surface states and underside included, so they aren't the material's own. Those points omit Γ, so they can overstate even the slab's gap, and serve only to compare states. The dipole is the whole cell's, and is positive where its positive end is on top.", "each": [{"state": "Si in the second atomic layer", "formula": "Ga₅₉SiAs₇₂H₁₈", "forms_relaxed_by_dft": 4, "bonded_neighbours_Å": {"Si18": "As30 2.35, As7 2.37, As4 2.37, As6 2.37"}, "loewdin_charges_e": {"Si18": 0.35, "mean of all atoms": 0.03}, "moments_muB": {"cell": 1.0, "As4": 0.12, "As6": 0.12, "As7": 0.12, "As147": 0.11}, "gap_eV": {"r²SCAN+rVV10": 0.35, "HSE06-D3(BJ)": 0.56}, "band_edges_from_the_vacuum_eV": {"r²SCAN+rVV10": {"highest_filled": -4.15, "lowest_empty": -3.8}, "HSE06-D3(BJ)": {"highest_filled": -4.16, "lowest_empty": -3.61}}, "dipole_e_Å": -1.62, "positions_Å": "As4 8.13 2.10 22.74; As6 11.40 3.99 22.74; As7 8.13 5.88 22.74; Si18 9.22 4.00 21.82; As30 9.22 3.99 19.47"}, {"state": "Si in the fourth atomic layer", "formula": "Ga₅₉SiAs₇₂H₁₈", "forms_relaxed_by_dft": 4, "bonded_neighbours_Å": {"Si41": "As30 2.38, As53 2.39, As27 2.40, As31 2.40"}, "loewdin_charges_e": {"Si41": 0.36, "mean of all atoms": 0.03}, "gap_eV": {"r²SCAN+rVV10": 0.0, "HSE06-D3(BJ)": 0.0}, "dipole_e_Å": -1.62, "positions_Å": "As27 5.78 2.07 19.63; As30 9.16 4.00 19.35; As31 5.78 5.94 19.64; Si41 6.87 4.00 18.72; As53 6.90 3.99 16.33"}, {"state": "Si in the sixth atomic layer", "formula": "Ga₅₉SiAs₇₂H₁₈", "forms_relaxed_by_dft": 4, "bonded_neighbours_Å": {"Si65": "As77 2.38, As51 2.38, As55 2.38, As53 2.38"}, "loewdin_charges_e": {"Si65": 0.37, "mean of all atoms": 0.03}, "gap_eV": {"r²SCAN+rVV10": 0.0, "HSE06-D3(BJ)": 0.0}, "dipole_e_Å": -1.65, "positions_Å": "As51 3.49 2.06 16.27; As53 6.83 4.00 16.28; As55 3.49 5.93 16.27; Si65 4.60 4.00 15.44; As77 4.60 4.00 13.06"}]}, "notes_on_the_results": {"doubts": ["The program warned of the electronic state or energy of the state “Si in the second atomic layer” (unconfirmed state)."]}, "run_times": ["r²SCAN+rVV10 relaxation in our DFT code, with the learned potential PET-MAD choosing the steps, 12 runs (150 atoms): 610 to 2,782 s each on 32 vCPUs (AMD EPYC, Intel Xeon).", "r²SCAN+rVV10 single point in our DFT code, with a search for lower electronic states, 12 runs (150 atoms): 353 to 2,682 s each on 32 vCPUs (AMD EPYC, AMD EPYC 9755, Intel Xeon).", "rev-vdW-DF2 single point in our DFT code, with a search for lower electronic states, 3 runs (150 atoms): 297 to 1,296 s each on 32 vCPUs (Intel Xeon).", "RPBE single point in our DFT code, with a search for lower electronic states, 3 runs (150 atoms): 224 to 1,248 s each on 32 vCPUs (AMD EPYC).", "HSE06-D3(BJ) single point in our DFT code, with a search for lower electronic states, 3 runs (150 atoms): 59 to 61 s each on one H100."]}